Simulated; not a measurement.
{"formula": "InAlP2", "space_group": "I-42d", "property": "point defect", "of": {"defect": "P vacancy"}, "method": {"name": "HSE06 supercell at one k-point, with the atoms held where r²SCAN left them after a search in PBEsol, and corrected for its size", "program": "VASP 6.6.1, with our DFT code for the band gap and the permittivities, and pydefect 0.10.1 for the correction", "known_error": "Seven anion vacancies' levels were 0.5 eV from measured ones on average."}, "notes": ["Charges from +3 to −3 were calculated, in a supercell of 48 atoms whose images lie 10.6 Å apart. There, at one mean-value k-point, away from Γ, VASP relaxed 19 defect structures with PBEsol, and then, with r²SCAN, the best at each charge that the defect held. A relaxation stops, often at its first step in the second functional, once it is predicted to gain under 4 meV more in the first or 8 meV in the second, and that gain is counted. One that runs out of steps may have up to 50 meV left. The size correction (after Kumagai and Oba) uses a static permittivity of 10.9 to 11.1 by axis.", "The remaining notes are on the crystal's structure and ground state.", "The gap in r²SCAN is typically 20 to 30% too narrow, by our tests."], "caution": "Some of these results are doubtful; see the notes after them.", "values": {"host_band_gap_eV": 2.36, "stable_charges": [3, 1, -1], "transition_levels": [{"charges": "+3/+1", "above_valence_band_eV": 0.27, "below_conduction_band_eV": 2.09}, {"charges": "+1/-1", "above_valence_band_eV": 1.57, "below_conduction_band_eV": 0.79}]}, "structure": {"cell": {"a": 5.691, "c": 11.327}, "sites": [["In", "4a", 0, 0, 0], ["Al", "4b", 0, 0, 0.5], ["P", "8d", 0.2773, 0.25, 0.125]], "relaxed_in": "r²SCAN", "starting_structure": "a calculated one from the Alexandria database"}, "ground_state": {"method": "r²SCAN", "program": "our DFT code", "energy_above_hull_meV_per_atom": 0, "magnetic_order": "none"}, "notes_on_the_results": {"notes": ["VASP then ran HSE06 on seven of the defect's structures and on the perfect cell, with the atoms held. Those are the states that were stable in r²SCAN or might become so, and the hybrid hasn't tested any other charge. The valence-band top is the perfect cell's highest level, moved by r²SCAN's step from its k-point to the true top, and the gap of 2.4 eV is HSE06's by our DFT code.", "As the Fermi level rises through the gap, the defect's charge goes from +3 to +1, then −1. (+3/+1) lies 0.27 eV above the valence-band top and 2.09 eV below the conduction-band bottom. It takes more than one electron at once (negative U), and there the charge +2 lies 0.18 eV higher. (+1/−1) lies 1.57 eV above the valence-band top and 0.79 eV below the conduction-band bottom. It takes more than one electron at once (negative U), and there the charge 0 lies 0.11 eV higher.", "Counting from the valence-band top, the study from r²SCAN's energies, in the same gap, has (+3/+1) at 0.20 eV; (+1/−1) at 1.54 eV.", "At a charge of +3, its 2 nearest Al (at first 2.37 Å away) move about 0.55 Å outwards, and its 2 nearest In (at first 2.55 Å away) move about 0.5 Å outwards. At a charge of +1, its 2 nearest Al (at first 2.37 Å away) move about 0.4 Å outwards, and its 2 nearest In (at first 2.55 Å away) move about 0.35 Å inwards. At a charge of −1, its 2 nearest Al (at first 2.37 Å away) move about 0.1 Å inwards, and its 2 nearest In (at first 2.55 Å away) move about 0.5 Å inwards.", "That near the valence-band top, and at so high a charge, (+3/+1) may not lie in the gap at all, given the error of the correction for the cell's size."]}, "run_times": {"this_property": ["Our DFT code, r²SCAN single point (8 atoms, 75 k-points): 5 s on 4 vCPUs (AMD EPYC).", "Our DFT code, HSE06 single point with band energies (8 atoms, 75 k-points, bands at 3 k-points): 38 s on 16 vCPUs (AMD EPYC).", "Our DFT code, r²SCAN single point with band energies (8 atoms, 5×5×5 k-mesh, bands at 4 k-points): 6 s on 4 vCPUs (AMD EPYC).", "Our DFT code, r²SCAN DFPT Γ-point phonons, permittivity and Born charges with their ground state (8 atoms, 75 k-points, 7×7×7 k-mesh for the density and further k-points of its own for the field's response): 26 s on 16 vCPUs (AMD EPYC).", "pydefect, finite-size charge corrections, 28 runs: 2 s each on 4 vCPUs, summing to 56 s.", "Its runs, timed or not, include those on the perfect crystal, and the semilocal search for the defect's structures."]}}